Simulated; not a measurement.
{"material": "amorphous SiO₂/largely crystalline HfO₂ with an oxide layer of 50% Dy and 50% Nb", "family": "dipole layers between amorphous silica and largely crystalline hafnia", "design": {"dopant": "Dy", "codopant": "Nb", "share": 50}, "added_cations_1e14_per_cm2": {"Dy": 3.63, "Nb": 3.63}, "method": "Learned potentials made this structure. NEP89 quenched the two films, and PET-MAD relaxed them, and then, with every mass set to 25 u, melted the middle of the stack at 5000 K, held it at 3200 K for 4.5 ps, cooled it to 1400 K in 9 ps and then to 100 K, and relaxed it. r²SCAN in our DFT code at 500 eV (PAW, Γ point, dipole correction) then relaxed it for up to 12 steps, towards 0.12 eV/Å. Atoms tagged 0 stayed where the potentials put them, and those tagged 2 moved as one body. The undoped stacks' and crystalline oxides' values were calculated beforehand in our DFT code, with the same PAW files. A threshold shift is the vacuum step of a blank, which is the same stack with a layer of HfO₂, less this stack's. The learned potential is poor for open 4f shells, so it melted Y in place of Dy, and only the DFT relaxation tells the two apart. There Dy is trivalent, with its 4f electrons held in the core, so their levels are left out of the gap.", "check_against_measurements": "This method missed its check: for six elements, differences between mean shifts were 0.32 V off, where 0.25 was allowed and predicting no change gives 0.44. That supports a large change's direction, and not its size. The other quantities are unchecked. Measured with Dy alone, in other stacks: about −0.25 V from a 1 nm cap, of which an unknown share reached the interface (Van Elshocht et al., Journal of Vacuum Science and Technology B 27, 209, 2009). No measured shift was compared for Nb.", "limits": "There is no silicon channel, gate metal or fixed charge, and the layer was put at the interface by hand. The potentials have no explicit long-range electrostatics. PET-MAD's energies favour large dipoles more than r²SCAN's do, so it probably exaggerates differences between layers. The slab's free faces can set its gap. The melt's height is fixed by an assumed volume for each oxide, which the added thickness mostly repeats.", "note": "This is one small glass. Its step scatters from glass to glass by 0.6 to 1.2 V, depending on the layer, so only the mean of many is a prediction. A state's shares are as our DFT code divides it among the atoms, and another division would give other shares.", "caution": "Some of these results are doubtful; see the notes after them.", "zero_of_the_shifts": "The blank only adds HfO₂ to HfO₂, which should shift nothing, yet its vacuum step lies 0.26 ± 0.05 V from that of the stack with no layer, for an unknown cause. So the zero of these shifts is unsure by about that much, and those from the blank were mostly more negative than the measured ones.", "threshold_shift_of_all_cells_V": {"mean": -0.308, "standard_error": 0.074, "cells": 126, "mean_from_the_stack_with_no_layer": -0.041}, "r2SCAN": {"vacuum_step_hafnia_less_silica_eV": -1.079, "slab_gap_eV": 3.384, "highest_filled_state_shares": {"O": 0.96, "Si": 0.03, "Hf": 0.0, "Nb": 0.01, "Dy": 0.0}, "lowest_empty_state_shares": {"O": 0.32, "Si": 0.01, "Hf": 0.04, "Nb": 0.62, "Dy": 0.01}, "threshold_shift_V": 0.625, "largest_force_left_eV_per_angstrom": 0.077, "dopants": {"Dy": {"effective_coordination_number": 5.37, "oxygen_bond_angstrom": 2.264, "share_of_its_oxygens_on_Si": 0.42, "share_of_its_oxygens_on_Hf": 0.58}, "Nb": {"effective_coordination_number": 4.87, "oxygen_bond_angstrom": 1.935, "share_of_its_oxygens_on_Si": 0.35, "share_of_its_oxygens_on_Hf": 0.45}}, "Si_O_Si_bridges": 40, "oxygens_on_one_Si": 15, "O_O_bonds": 0}, "structure_from_the_learned_potentials": {"cell_angstrom": [10.5, 10.5, 30.0], "elements": "O O Si Si Si O O O Si O O Si O O Si O Si O Si Si O O O O O Si O Si O O O O Si O Si Si O O Si O O O O Si O O O O O O Si O O Si O O O O O O Si O Si O Si Si O O O Si Si O O O O O O O Hf O O Hf O Hf O Hf Hf O Hf O Hf Hf O O Hf O O O Hf O O O O O O Hf O O Hf O O Hf O O Hf O Hf O Hf O Hf Hf Hf O Hf O Hf O O O Hf O O O O O O O O O Hf O O Hf Nb O O O O O Nb O O O Dy O O O O O O O Nb Dy O Dy Nb Dy", "tags": "111000111001100110111010000111100000001000100111101011110011111010111000221111211121221112211211222122211221112111112111122122111212121122111112111111111111111111111111", "positions_angstrom": [[3.182, 9.136, 9.827], [9.754, 0.7, 10.769], [0.287, 7.743, 15.549], [5.177, 0.056, 7.063], [10.236, 8.836, 7.449], [8.065, 0.122, 8.762], [4.223, 1.922, 14.724], [1.552, 2.143, 10.886], [4.977, 9.434, 13.364], [1.141, 4.42, 7.842], [4.697, 5.555, 5.882], [0.857, 6.397, 11.272], [5.472, 0.377, 12.853], [2.021, 5.082, 5.478], [1.091, 3.98, 6.276], [1.311, 8.586, 14.666], [2.555, 8.948, 11.374], [6.965, 6.523, 7.026], [9.071, 10.032, 9.87], [4.648, 4.368, 9.53], [0.961, 6.011, 9.689], [5.476, 10.496, 8.626], [8.115, 6.741, 9.475], [4.266, 1.364, 6.664], [8.49, 2.088, 7.033], [3.159, 6.142, 6.008], [2.283, 10.496, 5.692], [3.797, 0.043, 9.279], [3.63, 3.141, 12.072], [0.77, 5.193, 12.352], [3.319, 5.256, 9.7], [9.384, 10.019, 6.653], [2.674, 8.983, 6.206], [4.204, 9.258, 6.783], [2.622, 1.268, 6.676], [8.585, 3.684, 6.689], [8.774, 4.814, 7.87], [2.877, 6.382, 7.595], [3.152, 2.311, 10.757], [6.706, 0.15, 6.456], [2.934, 7.616, 5.324], [1.292, 8.655, 7.038], [4.924, 8.538, 17.377], [8.154, 0.487, 7.184], [1.854, 2.555, 6.098], [8.197, 9.018, 10.77], [3.898, 2.923, 9.435], [7.133, 8.464, 15.8], [5.545, 4.439, 10.893], [9.471, 7.399, 7.256], [5.07, 3.873, 12.337], [7.084, 4.106, 6.098], [7.836, 6.827, 12.264], [5.639, 1.556, 13.952], [6.015, 8.234, 13.328], [4.666, 6.098, 15.854], [10.009, 3.853, 5.843], [5.543, 4.683, 8.246], [2.075, 7.431, 11.556], [10.059, 7.332, 11.274], [8.502, 7.42, 10.911], [4.893, 5.034, 13.452], [0.616, 0.995, 11.611], [2.164, 1.002, 8.236], [5.618, 5.198, 14.891], [2.068, 5.464, 8.658], [6.739, 0.968, 15.012], [3.831, 0.845, 10.675], [6.093, 2.803, 13.002], [8.352, 6.4, 7.888], [6.032, 5.204, 6.772], [10.206, 9.215, 9.029], [9.344, 3.352, 23.031], [1.838, 10.213, 22.412], [4.86, 1.045, 17.358], [7.509, 10.168, 17.954], [2.464, 6.833, 18.815], [10.055, 0.187, 18.797], [3.28, 8.613, 22.861], [8.354, 2.223, 16.894], [7.583, 4.665, 20.955], [6.064, 7.318, 20.664], [9.922, 8.696, 24.676], [5.914, 3.801, 21.88], [1.868, 1.618, 24.337], [3.049, 1.576, 22.674], [5.062, 2.108, 19.053], [4.987, 5.815, 21.809], [6.025, 10.057, 16.53], [4.097, 3.395, 22.827], [8.655, 1.433, 22.827], [8.496, 9.19, 19.436], [9.924, 4.456, 15.996], [6.779, 4.769, 23.572], [6.0, 10.374, 21.662], [1.436, 10.092, 11.657], [9.734, 7.046, 22.79], [7.181, 7.759, 24.602], [5.906, 6.633, 23.651], [9.493, 7.098, 14.846], [9.849, 10.188, 22.536], [1.473, 3.568, 22.538], [1.949, 8.664, 24.491], [6.797, 2.094, 22.311], [5.23, 9.081, 19.994], [0.595, 6.939, 24.251], [1.692, 6.828, 22.552], [9.953, 1.827, 20.922], [3.477, 8.68, 18.925], [2.38, 5.128, 20.821], [1.861, 5.043, 24.56], [0.692, 0.114, 20.716], [9.724, 3.498, 19.004], [2.032, 3.723, 15.705], [8.593, 1.758, 18.97], [4.713, 1.161, 20.751], [8.688, 5.256, 22.792], [5.136, 6.389, 19.046], [0.825, 3.479, 20.506], [4.125, 3.56, 17.74], [1.09, 6.916, 20.457], [2.992, 5.189, 22.852], [0.48, 3.401, 24.232], [4.568, 9.598, 14.944], [8.351, 8.556, 23.197], [9.864, 1.436, 24.519], [0.794, 5.026, 17.251], [10.174, 5.233, 21.031], [1.999, 10.099, 19.231], [7.348, 10.349, 23.195], [3.617, 5.058, 19.169], [9.885, 5.227, 24.572], [7.525, 8.834, 21.143], [5.365, 8.404, 22.414], [7.394, 6.819, 22.248], [2.821, 8.185, 20.903], [3.91, 6.779, 23.912], [4.276, 0.037, 23.099], [10.384, 8.587, 20.308], [7.707, 7.225, 19.18], [8.685, 5.26, 19.352], [7.846, 0.5, 20.397], [1.338, 6.533, 16.089], [0.656, 10.286, 24.125], [0.903, 10.189, 17.325], [6.88, 2.675, 19.122], [6.077, 3.78, 15.606], [0.043, 0.633, 16.002], [2.212, 1.316, 17.079], [1.787, 3.993, 18.697], [7.828, 7.783, 13.975], [7.809, 5.021, 17.541], [0.193, 1.643, 13.056], [2.469, 9.093, 17.095], [3.237, 7.91, 15.476], [7.087, 5.912, 14.951], [2.002, 1.78, 20.86], [4.701, 3.771, 20.216], [8.738, 3.114, 14.306], [3.661, 9.028, 12.549], [8.594, 9.397, 13.65], [10.407, 6.161, 18.68], [3.335, 2.484, 16.324], [6.462, 6.851, 17.143], [10.341, 8.606, 16.918], [0.366, 3.818, 13.921], [8.029, 3.752, 15.967], [9.043, 0.844, 14.493]]}, "structure_after_r2SCAN": {"cell_angstrom": [10.5, 10.5, 30.0], "elements": "O O Si Si Si O O O Si O O Si O O Si O Si O Si Si O O O O O Si O Si O O O O Si O Si Si O O Si O O O O Si O O O O O O Si O O Si O O O O O O Si O Si O Si Si O O O Si Si O O O O O O O Hf O O Hf O Hf O Hf Hf O Hf O Hf Hf O O Hf O O O Hf O O O O O O Hf O O Hf O O Hf O O Hf O Hf O Hf O Hf Hf Hf O Hf O Hf O O O Hf O O O O O O O O O Hf O O Hf Nb O O O O O Nb O O O Dy O O O O O O O Nb Dy O Dy Nb Dy", "tags": "111000111001100110111010000111100000001000100111101011110011111010111000221111211121221112211211222122211221112111112111122122111212121122111112111111111111111111111111", "positions_angstrom": [[3.186, 9.163, 9.783], [9.764, 0.724, 10.739], [0.395, 7.864, 15.327], [5.177, 0.056, 7.063], [10.236, 8.836, 7.449], [8.065, 0.122, 8.762], [4.286, 2.006, 14.506], [1.56, 2.192, 10.811], [5.077, 9.537, 13.196], [1.141, 4.42, 7.842], [4.697, 5.555, 5.882], [0.879, 6.476, 11.206], [5.583, 0.462, 12.65], [2.021, 5.082, 5.478], [1.091, 3.98, 6.276], [1.392, 8.72, 14.428], [2.574, 8.999, 11.328], [6.965, 6.523, 7.026], [9.077, 10.042, 9.862], [4.633, 4.383, 9.501], [0.962, 6.108, 9.622], [5.476, 10.496, 8.626], [8.121, 6.743, 9.463], [4.266, 1.364, 6.664], [8.49, 2.088, 7.033], [3.159, 6.142, 6.008], [2.283, 10.496, 5.692], [3.78, 0.079, 9.25], [3.651, 3.203, 12.003], [0.83, 5.247, 12.245], [3.288, 5.238, 9.714], [9.384, 10.019, 6.653], [2.674, 8.983, 6.206], [4.204, 9.258, 6.783], [2.622, 1.268, 6.676], [8.585, 3.684, 6.689], [8.774, 4.814, 7.87], [2.877, 6.382, 7.595], [3.161, 2.347, 10.707], [6.706, 0.15, 6.456], [2.934, 7.616, 5.324], [1.292, 8.655, 7.038], [5.021, 8.689, 17.169], [8.154, 0.487, 7.184], [1.854, 2.555, 6.098], [8.185, 9.032, 10.742], [3.917, 2.928, 9.38], [7.23, 8.592, 15.651], [5.567, 4.509, 10.817], [9.471, 7.399, 7.256], [5.088, 3.954, 12.249], [7.084, 4.106, 6.098], [7.865, 6.837, 12.216], [5.71, 1.637, 13.762], [6.087, 8.32, 13.182], [4.708, 6.239, 15.704], [10.009, 3.853, 5.843], [5.543, 4.683, 8.246], [2.105, 7.485, 11.525], [10.08, 7.403, 11.242], [8.52, 7.443, 10.874], [4.908, 5.141, 13.33], [0.64, 1.039, 11.546], [2.164, 1.002, 8.236], [5.656, 5.332, 14.75], [2.068, 5.464, 8.658], [6.809, 1.086, 14.833], [3.82, 0.875, 10.65], [6.158, 2.907, 12.854], [8.352, 6.4, 7.888], [6.032, 5.204, 6.772], [10.206, 9.215, 9.029], [9.419, 3.483, 22.786], [1.913, 10.344, 22.167], [4.948, 1.205, 17.141], [7.623, 10.366, 17.753], [2.508, 6.954, 18.557], [10.148, 0.316, 18.594], [3.356, 8.744, 22.616], [8.41, 2.367, 16.672], [7.657, 4.794, 20.719], [6.127, 7.467, 20.436], [9.998, 8.828, 24.43], [5.994, 3.928, 21.646], [1.944, 1.749, 24.092], [3.125, 1.708, 22.429], [5.133, 2.282, 18.833], [5.066, 5.946, 21.582], [6.112, 10.199, 16.361], [4.173, 3.526, 22.582], [8.73, 1.565, 22.581], [8.579, 9.321, 19.229], [9.978, 4.598, 15.799], [6.854, 4.9, 23.326], [6.078, 10.525, 21.43], [1.463, 10.145, 11.609], [9.81, 7.178, 22.545], [7.256, 7.891, 24.357], [5.981, 6.764, 23.405], [9.586, 7.217, 14.662], [9.924, 10.319, 22.291], [1.549, 3.7, 22.292], [2.025, 8.796, 24.246], [6.876, 2.23, 22.099], [5.304, 9.248, 19.762], [0.67, 7.07, 24.006], [1.767, 6.96, 22.307], [10.037, 1.974, 20.686], [3.56, 8.78, 18.683], [2.453, 5.266, 20.573], [1.936, 5.175, 24.315], [0.771, 0.26, 20.482], [9.791, 3.632, 18.77], [2.108, 3.821, 15.49], [8.669, 1.874, 18.739], [4.797, 1.354, 20.541], [8.764, 5.388, 22.547], [5.161, 6.579, 18.83], [0.892, 3.613, 20.265], [4.181, 3.7, 17.512], [1.154, 7.04, 20.214], [3.067, 5.32, 22.606], [0.556, 3.532, 23.986], [4.695, 9.76, 14.772], [8.426, 8.687, 22.952], [9.94, 1.567, 24.274], [0.872, 5.168, 17.023], [10.249, 5.365, 20.796], [2.084, 10.209, 18.996], [7.423, 10.481, 22.95], [3.673, 5.197, 18.921], [9.96, 5.358, 24.327], [7.589, 8.965, 20.913], [5.44, 8.536, 22.168], [7.469, 6.954, 22.003], [2.907, 8.301, 20.659], [3.986, 6.911, 23.667], [4.352, 0.168, 22.854], [10.458, 8.713, 20.08], [7.775, 7.365, 18.951], [8.752, 5.385, 19.119], [7.947, 0.635, 20.206], [1.443, 6.655, 15.845], [0.732, 10.417, 23.88], [1.009, 10.306, 17.127], [6.961, 2.793, 18.929], [6.102, 3.901, 15.434], [0.096, 0.78, 15.867], [2.316, 1.397, 16.836], [1.847, 4.121, 18.465], [7.912, 7.914, 13.856], [7.84, 5.137, 17.349], [0.248, 1.7, 12.986], [2.572, 9.198, 16.852], [3.327, 8.06, 15.198], [7.131, 6.032, 14.817], [2.081, 1.913, 20.604], [4.785, 3.947, 19.97], [8.78, 3.236, 14.113], [3.707, 9.091, 12.487], [8.666, 9.522, 13.502], [10.468, 6.292, 18.444], [3.426, 2.591, 16.103], [6.516, 6.983, 16.967], [10.464, 8.726, 16.692], [0.442, 3.869, 13.78], [8.076, 3.899, 15.751], [9.094, 0.968, 14.383]]}, "notes_on_the_results": {"known_limit": "Where our DFT code holds a lanthanide's 4f shell in the core, it uses pslibrary's PAW files with an added f projector. That projector was set by agreement with VASP, so a repeat in VASP isn't wholly independent. "}, "run_times": ["melt and quench of 2 cells with the learned potential PET-MAD, 64 runs (168 atoms): 1,987 to 5,715 s each on 4 vCPUs (AMD EPYC, Intel Xeon).", "r²SCAN relaxation in our DFT code, 127 runs (168 atoms): 121 to 622 s each on 16 vCPUs (AMD EPYC, Intel Xeon).", "HSE06 single point in our DFT code, 4 runs (168 atoms): 424 to 1,151 s each on 16 vCPUs (AMD EPYC, Intel Xeon)."]}